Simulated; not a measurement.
{"formula": "Ni9Al3C", "space_group": "P4/mmm", "property": "orbital make-up of the electronic states", "method": {"name": "r²SCAN, with Löwdin's projections of the states", "program": "our DFT code", "known_error": "In our tests on 61 crystals, our DFT code and VASP agreed within 0.05 eV on a centre and 1 point on a share nine times in ten, but another choice of orbitals often changes a share by 10 to 60% of itself, and typically moves a centre by 0.1 eV, or by 0.3 for an early metal's d and 0.7 for a metal's p."}, "notes": ["Our DFT code projects the states on free atoms' orbitals, made orthogonal by Löwdin's method, and our own script averages over energy, so counts and shares are approximate.", "A shell's centre is the mean energy of the middle 80% of its filled states, over all its element's atoms, and its marks are the means around their 10% and 90% points. Its count includes its share of the bonds, so a formally empty shell has one too.", "Energies are from the Fermi level, and states are counted down to −12 eV, or −17 for Al 3p and C 2p. A shell may have gaps between its marks, so its centre is a mean and needn't be a level. Weight in a distant band can pull a mark far out, and the centre too.", "Densities of states are of both spins, and are converged to about 5%, except beside narrow peaks and in dips. Those at the Fermi level are averaged over about 0.1 eV, so beside a steep edge they take in its tail.", "The rest of the states lies in shells that aren't named, such as most elements' outer s, or in no orbital, as between the atoms. Most metals' empty p shells aren't projected on, so their neighbours' counts and shares take in part of that weight."], "values": {"filled_shells": {"Ni 3d": {"electrons_per_atom": 8.8, "centre_eV": -2.26, "lower_mark_eV": -4.3, "upper_mark_eV": -0.8}, "Al 3p": {"electrons_per_atom": 2.4, "centre_eV": -4.41, "lower_mark_eV": -7.6, "upper_mark_eV": -1.9}, "C 2p": {"electrons_per_atom": 3.5, "centre_eV": -6.64, "lower_mark_eV": -8.5, "upper_mark_eV": -3.2}}, "states_at_the_fermi_level_per_eV_per_atom": 0.57, "mean_states_per_eV_per_atom_in_ranges_from_the_fermi_level": {"−1.5 to 0 eV": 1.39, "−0.3 to 0 eV": 0.58, "0 to 0.3 eV": 0.58, "0 to 1.5 eV": 0.39}, "shares_at_the_fermi_level_percent": {"Ni 3d": 81, "Al 3p": 7, "C 2p": 6, "the rest": 6}, "states_at_the_fermi_level_per_eV_per_atom_of_its_element": {"Ni 3d": 0.66, "Al 3p": 0.17, "C 2p": 0.47}}, "structure": {"cell": {"a": 3.671, "c": 10.389}, "sites": [["Ni", "1a", 0, 0, 0], ["Ni", "2e", 0, 0.5, 0.5], ["Ni", "2g", 0, 0, 0.3233], ["Ni", "4i", 0, 0.5, 0.1597], ["Al", "1c", 0.5, 0.5, 0], ["Al", "2h", 0.5, 0.5, 0.3146], ["C", "1b", 0, 0, 0.5]], "relaxed_in": "r²SCAN", "starting_structure": "a calculated one from the Materials Project"}, "ground_state": {"method": "r²SCAN", "program": "our DFT code", "energy_above_hull_meV_per_atom": 55, "magnetic_order": "none"}, "notes_on_the_results": {"notes": ["Within 1.5 eV of the Fermi level the density of states, per eV and atom and averaged over about 0.1 eV, is highest (2.45) at −1.35 eV. Within 1.5 eV of the Fermi level it is lowest (0.24) at +0.90 eV."]}, "run_times": {"this_property": ["Our DFT code, r²SCAN single point with density of states (13 atoms, 400 k-points, 2,268-point k-mesh for the density of states): 22 s on 16 vCPUs (AMD EPYC)."]}}